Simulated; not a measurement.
{"step": "BHCl* → BCl* + H*", "face": "Mo(321)", "about": "Part of a network of reactions for the thermal atomic layer deposition of Mo on itself. The slab was cut from the crystal at rev-vdW-DF2's lattice (a = 3.149 Å), and is 8.2 Å thick, with its lowest 45% of atoms held. It has narrow (110) terraces, between close-packed steps. In rev-vdW-DF2's tests of this slab with Cl, CO and an adatom, a finer k-mesh than the energies' moved an energy of adsorption by up to 0.02 eV (0.9%), a wider cell (where the site was the same) by 0.010 eV (0.5%), and more held layers by 0.007 eV (0.4%), where the percentages are of those energies' mean size.", "method": "Plane-wave PAW DFT in our DFT code. rev-vdW-DF2 made the structures and vibrations, from starts that learned potentials proposed, and r²SCAN+rVV10, optB88-vdW and RPBE are single points on those structures. optB88-vdW is close kin to rev-vdW-DF2, so their agreement shows little, and RPBE has no dispersion, so it binds large fragments too weakly. A star marks what is adsorbed. Each fragment is alone in its cell on a clean face, where a film that grows is crowded and rough. Energies are electronic, with no zero-point energy unless they say so. The slab is Mo66, with its lowest 30 atoms held, in a cell of 1.11 nm² by 25 Å, with a dipole correction. Its k-mesh is 2×2 shifted for structures and 3×3 for energies, which are extrapolated from a Gaussian smearing of 0.2 eV. Each energy had a search for lower electronic states. rev-vdW-DF2's also tested for a magnet, and the other methods have spin only where it found one. Wavenumbers are with the slab held still, so by the reduced mass the stretch of a bond to one of its atoms is too low, by up to about half where that atom is much the lighter. Reactants and products are each at their lowest found, and apart, from runs that aren't among those timed here. Atoms count as bonded within 1.22 times the sum of their covalent radii plus 0.1 Å, and hollows of different stacking aren't told apart.", "search": "The learned potential PET-MAD began 18 scans and 40 guesses with the bonds half made, and refined the lowest, which it also tried at 24 other places. Another learned potential climbed from 32 copies of the lowest tops. A second search began from a low pose of BHCl* that DFT had relaxed, and DFT also tried pulling that apart. DFT tried 4 of the lowest paths, and a lower one may exist. Moves between sites and conformers are taken to be faster than the step. One calculator jumped between all these structures, which is the likely cause of any warning on its trajectory's energy.", "known_errors": ["Against 15 barriers of small molecules on Ru, Rh, Ir and NiAl, derived from measurements (three are those of functionals that match molecular beams, one of them RPBE), the mean absolute error was 0.41 eV (46% of the mean size) in rev-vdW-DF2, 0.50 (55%) in r²SCAN+rVV10, 0.35 (39%) in optB88-vdW and 0.16 (18%) in RPBE. On average rev-vdW-DF2 put the 7 from the gas 0.56 eV (77%) too low, the 5 splittings on the surface 0.29 eV (31%) too low and the 3 recombinations 0.28 eV (22%) too high. In rev-vdW-DF2, 29 differences between them of over 0.2 eV (0.87 on average) were 58% off, and 86% had the right sign. So rev-vdW-DF2 missed our pass mark (0.2 eV and 25%, with differences under 50% off and 85% right in sign). RPBE met it. Trends between faces are barely tested. No measured case had a halogen, a precursor or a large ligand, or was on Mo or a silicide.", "A random 162 steps were searched again on PET-MAD alone, about three times as hard and from another seed. In rev-vdW-DF2 its top was over 0.1 eV lower (about 14% of a typical barrier) in 24, and that much higher in 11. Only 10 of the lower ones were converged saddles that lead to the products, and those were at most 0.5 eV lower.", "As a test of the program alone, VASP made r²SCAN+rVV10 single points on the same structures for 1099 steps of smaller fragments without spin. Its barriers differed from our DFT code's by a mean 0.004 eV (0.6% of their mean size), and by at most 0.03."], "outcome": "The top is a saddle that was converged on DFT's forces, with a negative curvature along its mode. DFT relaxations from its two sides gave the structures before and after it. Those could stop at 0.05 eV/Å, so either may be a shelf and no true minimum.", "top_above_the_reactants_eV": {"r²SCAN+rVV10": 0.29, "optB88-vdW": 0.32, "RPBE": 0.28}, "reaction_energy_eV": {"rev-vdW-DF2": -0.61, "r²SCAN+rVV10": -0.73, "optB88-vdW": -0.6, "RPBE": -0.72, "range": "0.13 eV, 20% of their mean size (0.13 eV without RPBE)", "signs": "agree"}, "rates": {"about": "By transition-state theory, at kT/h over the highest in free energy of the top and the two sides, with no tunnelling, diffusion or count of equivalent paths. Where two fragments meet, a constant is per site, and is to be multiplied by both coverages. The adsorbate's atoms vibrate harmonically on a rigid slab, with imaginary modes and those under 50 cm⁻¹ raised to that, which understates the entropy of what is loosely bound.", "°C": [200, 300, 400], "forward": {"rev-vdW-DF2_zero_point_change_to_the_top_eV": -0.08, "rev-vdW-DF2_prefactor_over_the_top_at_300_°C_per_s": "5.2e+12", "log10_rate_constant_per_s": {"rev-vdW-DF2": [10.3, 10.7, 11.1], "r²SCAN+rVV10": [10.4, 10.8, 11.2], "optB88-vdW": [10.1, 10.6, 11.0], "RPBE": [10.4, 10.9, 11.2], "range": [0.3, 0.3, 0.2], "range_without_RPBE": [0.3, 0.2, 0.2]}}, "backward": {"rev-vdW-DF2_zero_point_change_to_the_top_eV": -0.04, "rev-vdW-DF2_prefactor_over_the_top_at_300_°C_per_s": "6.9e+12", "log10_rate_constant_per_s": {"rev-vdW-DF2": [3.5, 5.2, 6.4], "r²SCAN+rVV10": [2.4, 4.2, 5.6], "optB88-vdW": [3.5, 5.2, 6.3], "RPBE": [2.5, 4.4, 5.7], "range": [1.1, 1.0, 0.8], "range_without_RPBE": [1.1, 1.0, 0.8]}}}, "in_rev-vdW-DF2": {"apart": {"BHCl*": "B to 3 Mo; H to 1 Mo; Cl to 2 Mo", "BCl*": "B to 4 Mo; Cl to 1 Mo", "H*": "H to 2 Mo"}, "along_the_path": {"before": {"eV_against_the_top_on_the_structures_mesh": -0.31, "parting_B1–H2_Å": 1.31, "bonded": "B to 3 Mo; H to 1 Mo; Cl to 2 Mo"}, "top": {"eV_against_the_top_on_the_structures_mesh": 0.0, "parting_B1–H2_Å": 1.97, "bonded": "B to 4 Mo; H to 1 Mo; Cl to 2 Mo"}, "after": {"eV_against_the_top_on_the_structures_mesh": -0.87, "parting_B1–H2_Å": 3.49, "bonded": "B to 5 Mo; H to 3 Mo; Cl to 2 Mo"}}, "at_the_top": {"bonds_to_the_slab_Å": {"B1–Mo(s)": [2.2, 2.25, 2.39, 2.81], "H2–Mo(s)": [1.76], "Cl3–Mo(s)": [2.59, 2.77]}, "own_bonds_Å": {"B1–Cl3": 1.96}, "bader_charge_e": -1.05, "bader_charges_e": {"B1": -0.1, "H2": -0.3, "Cl3": -0.66}, "work_function_eV": {"clean": 4.45, "with_it": 4.48}, "d_band_centre_of_the_bonded_atoms_when_clean_eV": -0.2, "largest_move_of_a_slab_atom_Å": 0.17, "wavenumbers_cm-1": "608i 93 138 204 269 386 393 552 1693", "structure_Å": "B1 0.00 0.00 0.33; H2 -0.71 1.72 0.96; Cl3 -0.88 -0.90 1.83; Mo(s) -1.05 -0.12 -1.60; Mo(s) 1.02 -1.98 -1.39; Mo(s) -0.05 2.21 -0.59; Mo(s) 1.97 0.40 -0.69; Mo(s) -0.94 -2.77 0.04; Mo(s) -2.98 -0.89 0.04"}}, "run_times": ["a search for a fragment's poses with the learned potential PET-MAD (69 atoms): 160 s on 16 vCPUs (Intel Xeon).", "a search for a step's saddles with the learned potential PET-MAD, 2 runs (69 atoms): 493 to 1,421 s each on 16 vCPUs (Intel Xeon).", "rev-vdW-DF2 search for a saddle and its ends in our DFT code, with the learned potential PET-MAD choosing the steps, 4 runs (69 atoms): 761 to 1,352 s each on 16 vCPUs (AMD EPYC, Intel Xeon).", "rev-vdW-DF2 relaxation of a slab in our DFT code (66 atoms): 29 s on 16 vCPUs (AMD EPYC).", "rev-vdW-DF2 single point on a slab in our DFT code, with a search for lower electronic states, 3 runs (66 to 69 atoms): 16 to 359 s each on 16 vCPUs (AMD EPYC).", "r²SCAN+rVV10 single point on a slab in our DFT code, with a search for lower electronic states, 2 runs (66 to 69 atoms): 117 to 283 s each on 16 vCPUs (AMD EPYC, Intel Xeon).", "optB88-vdW single point on a slab in our DFT code, with a search for lower electronic states, 2 runs (66 to 69 atoms): 36 to 56 s each on 16 vCPUs (AMD EPYC).", "RPBE single point on a slab in our DFT code, with a search for lower electronic states, 2 runs (66 to 69 atoms): 34 to 76 s each on 16 vCPUs (AMD EPYC).", "searches for saddles and their ends with a learned potential, and not DFT (69 atoms): 6 s on one shared H100.", "rev-vdW-DF2 force constants of an adsorbate by finite differences in our DFT code (69 atoms): 286 s on 16 vCPUs (AMD EPYC)."]}